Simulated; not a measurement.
{"material": "amorphous SiO₂/largely crystalline HfO₂ with an oxide layer of 50% Lu and 50% Ti", "family": "dipole layers between amorphous silica and largely crystalline hafnia", "design": {"dopant": "Lu", "codopant": "Ti", "share": 50}, "added_cations_1e14_per_cm2": {"Lu": 3.63, "Ti": 3.63}, "method": "Learned potentials made this structure. NEP89 quenched the two films, and PET-MAD relaxed them, and then, with every mass set to 25 u, melted the middle of the stack at 5000 K, held it at 3200 K for 4.5 ps, cooled it to 1400 K in 9 ps and then to 100 K, and relaxed it. r²SCAN at 500 eV (PAW, Γ point, dipole correction) then relaxed it for up to 12 steps, towards 0.12 eV/Å. Atoms tagged 0 stayed where the potentials put them, and those tagged 2 moved as one body. The undoped stacks' and crystalline oxides' values were calculated beforehand in the DFT code, with the same PAW files. A threshold shift is the vacuum step of a blank, which is the same stack with a layer of HfO₂, less this stack's.", "check_against_measurements": "This method missed its check: for six elements, differences between mean shifts were 0.32 V off, where 0.25 was allowed and predicting no change gives 0.44. That supports a large change's direction, and not its size. The other quantities are unchecked. No measured shift was compared for Lu. Measured with Ti alone, in other stacks: about +0.25 V for 1 nm of its oxide (Maeng et al., Applied Physics Letters 96, 082905, 2010).", "limits": "There is no silicon channel, gate metal or fixed charge, and the layer was put at the interface by hand. The potentials have no explicit long-range electrostatics. PET-MAD's energies favour large dipoles more than r²SCAN's do, so it probably exaggerates differences between layers. The slab's free faces can set its gap. The melt's height is fixed by an assumed volume for each oxide, which the added thickness mostly repeats.", "note": "This is one small glass. Its step scatters from glass to glass by 0.6 to 1.2 V, depending on the layer, so only the mean of many is a prediction. A state's shares are as the DFT code divides it among the atoms, and another division would give other shares.", "zero_of_the_shifts": "The blank only adds HfO₂ to HfO₂, which should shift nothing, yet its vacuum step lies 0.26 ± 0.05 V from that of the stack with no layer, for an unknown cause. So the zero of these shifts is unsure by about that much, and those from the blank were mostly more negative than the measured ones. This layer's mean shift is negative from the blank and positive from the stack with no layer, so the calculation doesn't show which way it moves a threshold.", "threshold_shift_of_all_cells_V": {"mean": -0.128, "standard_error": 0.069, "cells": 127, "mean_from_the_stack_with_no_layer": 0.135}, "r2SCAN": {"vacuum_step_hafnia_less_silica_eV": -1.698, "slab_gap_eV": 2.833, "highest_filled_state_shares": {"O": 0.91, "Si": 0.03, "Hf": 0.0, "Lu": 0.05, "Ti": 0.0}, "lowest_empty_state_shares": {"O": 0.23, "Si": 0.0, "Hf": 0.02, "Lu": 0.01, "Ti": 0.74}, "threshold_shift_V": 0.002, "largest_force_left_eV_per_angstrom": 0.062, "dopants": {"Lu": {"effective_coordination_number": 5.71, "oxygen_bond_angstrom": 2.224, "share_of_its_oxygens_on_Si": 0.36, "share_of_its_oxygens_on_Hf": 0.64}, "Ti": {"effective_coordination_number": 3.98, "oxygen_bond_angstrom": 1.857, "share_of_its_oxygens_on_Si": 0.36, "share_of_its_oxygens_on_Hf": 0.43}}, "Si_O_Si_bridges": 41, "oxygens_on_one_Si": 14, "O_O_bonds": 0}, "structure_from_the_learned_potentials": {"cell_angstrom": [10.5, 10.5, 29.0], "elements": "O O O O O Si Si O O O O O O O Si O O Si O O O Si Si Si Si O O Si O O O Si O Si O O O O O O O Si O O O Si O Si O O Si Si O O Si O Si O O Si Si O O O Si O Si O O Si O Si O O O O Hf Hf O Hf Hf O O O O O O O O Hf O O Hf Hf O Hf O Hf Hf O O O Hf O Hf Hf O Hf O Hf O O O O Hf O Hf Hf O Hf O Hf O Hf O O O O O O O O O O O O O O O Hf Hf Hf O O Lu Ti O O O O O O O O Ti Lu O O O O Ti O Lu Ti Lu O", "tags": "0001000011000001111000010111010011111001001001101011111011010011100111102112122122111112222121222111112112221121221212221112111222121122212121121111111111111111111111", "positions_angstrom": [[8.595, 2.858, 5.214], [7.49, 2.323, 7.524], [4.572, 2.184, 7.808], [4.631, 7.055, 11.967], [8.938, 7.068, 8.465], [7.246, 3.088, 6.115], [4.482, 1.883, 6.219], [7.182, 4.684, 6.397], [10.46, 4.22, 11.521], [4.906, 0.238, 9.382], [0.291, 10.341, 7.878], [3.583, 8.041, 5.762], [9.866, 8.601, 6.172], [5.073, 6.066, 6.326], [10.054, 2.414, 5.816], [0.773, 5.473, 9.344], [2.86, 1.372, 12.389], [4.465, 1.783, 9.369], [5.546, 2.744, 12.9], [5.875, 2.416, 5.535], [7.478, 7.368, 6.364], [3.532, 6.531, 6.366], [8.811, 2.454, 8.446], [5.641, 8.106, 11.225], [6.568, 6.095, 6.901], [9.018, 3.768, 9.322], [9.939, 6.005, 16.339], [2.046, 2.68, 15.981], [2.935, 6.519, 7.887], [2.692, 9.826, 10.506], [10.207, 0.818, 5.478], [3.209, 9.513, 6.35], [3.432, 4.853, 12.812], [10.155, 9.686, 11.666], [0.607, 0.524, 11.416], [8.61, 9.876, 16.725], [8.97, 1.145, 9.369], [2.65, 5.409, 5.552], [6.499, 6.269, 8.522], [5.618, 2.544, 10.255], [4.184, 0.282, 5.974], [2.167, 3.931, 6.093], [3.261, 5.289, 10.142], [8.343, 9.506, 7.991], [10.048, 2.59, 7.426], [7.762, 6.667, 9.548], [7.173, 0.726, 13.907], [9.527, 10.202, 8.888], [8.754, 5.804, 10.558], [0.786, 3.398, 5.39], [4.131, 5.55, 11.541], [0.298, 7.556, 13.596], [9.755, 9.26, 10.153], [4.774, 8.327, 9.866], [2.223, 0.788, 11.079], [2.064, 4.099, 7.728], [3.836, 9.53, 9.399], [2.895, 1.829, 9.9], [1.741, 9.798, 5.754], [9.997, 4.821, 10.074], [8.673, 8.107, 7.196], [3.147, 9.31, 7.952], [0.519, 8.459, 12.261], [4.535, 8.38, 17.514], [7.285, 9.714, 13.317], [3.262, 2.797, 5.689], [2.335, 5.307, 8.798], [7.074, 7.584, 10.666], [6.103, 9.313, 12.221], [6.13, 3.411, 11.533], [8.774, 9.803, 12.547], [0.245, 10.005, 6.288], [3.844, 2.686, 23.719], [5.019, 4.427, 17.824], [5.719, 3.055, 15.61], [1.402, 2.686, 23.78], [8.805, 0.831, 19.736], [2.552, 4.435, 23.354], [9.052, 7.935, 21.766], [9.178, 4.176, 16.167], [10.463, 6.184, 22.256], [9.093, 9.69, 23.716], [2.573, 2.285, 17.452], [10.074, 4.289, 18.171], [4.86, 9.691, 20.169], [7.776, 9.649, 19.589], [4.674, 6.334, 15.372], [9.092, 2.689, 23.718], [6.651, 2.687, 23.773], [2.551, 0.935, 23.353], [6.332, 0.937, 21.955], [10.161, 6.141, 20.03], [7.798, 4.436, 23.347], [1.053, 2.876, 18.741], [1.402, 9.683, 23.779], [10.465, 2.687, 22.25], [9.054, 0.943, 21.762], [9.824, 0.697, 16.245], [0.841, 9.433, 18.447], [10.311, 9.708, 20.153], [7.655, 3.571, 12.138], [7.763, 2.502, 19.333], [2.551, 7.934, 23.356], [10.247, 8.52, 14.746], [0.682, 6.183, 18.043], [5.213, 6.187, 22.246], [6.328, 4.437, 21.956], [7.798, 7.936, 23.348], [4.417, 9.364, 15.125], [3.89, 4.37, 19.527], [3.804, 0.937, 21.768], [8.294, 2.169, 16.112], [6.652, 6.188, 23.771], [3.845, 9.689, 23.725], [8.647, 7.837, 19.753], [3.803, 7.941, 21.769], [3.888, 8.088, 19.383], [7.801, 0.937, 23.345], [1.08, 0.936, 21.964], [10.467, 9.684, 22.249], [10.182, 2.686, 20.212], [8.621, 4.47, 19.617], [2.652, 10.189, 18.827], [5.214, 2.687, 22.247], [0.423, 2.746, 16.232], [7.612, 4.439, 17.547], [1.118, 10.145, 16.572], [1.078, 4.438, 21.968], [1.404, 6.184, 23.786], [3.847, 6.187, 23.722], [2.022, 4.741, 18.784], [6.652, 9.688, 23.774], [4.537, 6.255, 19.981], [9.881, 7.916, 18.086], [9.049, 4.443, 21.763], [3.8, 4.441, 21.766], [9.093, 6.186, 23.727], [5.112, 2.739, 20.03], [1.08, 7.931, 21.967], [7.163, 2.675, 14.294], [5.213, 9.688, 22.25], [3.972, 1.01, 19.644], [4.903, 0.939, 17.853], [6.329, 7.938, 21.957], [3.379, 0.018, 16.563], [5.343, 8.067, 15.801], [9.365, 3.558, 14.11], [2.689, 1.515, 15.083], [9.688, 6.337, 13.328], [1.912, 7.722, 18.899], [7.109, 8.615, 14.557], [2.57, 2.533, 19.966], [2.523, 4.033, 15.216], [10.25, 1.022, 18.238], [2.8, 5.919, 15.029], [6.246, 2.56, 17.7], [6.793, 6.938, 16.713], [1.732, 6.851, 13.921], [2.109, 6.365, 16.559], [7.591, 6.182, 19.693], [9.187, 4.684, 12.717], [5.597, 4.889, 11.226], [8.712, 7.876, 15.967], [6.201, 5.244, 16.414], [3.575, 2.834, 13.559], [7.469, 4.822, 15.057]]}, "structure_after_r2SCAN": {"cell_angstrom": [10.5, 10.5, 29.0], "elements": "O O O O O Si Si O O O O O O O Si O O Si O O O Si Si Si Si O O Si O O O Si O Si O O O O O O O Si O O O Si O Si O O Si Si O O Si O Si O O Si Si O O O Si O Si O O Si O Si O O O O Hf Hf O Hf Hf O O O O O O O O Hf O O Hf Hf O Hf O Hf Hf O O O Hf O Hf Hf O Hf O Hf O O O O Hf O Hf Hf O Hf O Hf O Hf O O O O O O O O O O O O O O O Hf Hf Hf O O Lu Ti O O O O O O O O Ti Lu O O O O Ti O Lu Ti Lu O", "tags": "0001000011000001111000010111010011111001001001101011111011010011100111102112122122111112222121222111112112221121221212221112111222121122212121121111111111111111111111", "positions_angstrom": [[8.595, 2.858, 5.214], [7.49, 2.323, 7.524], [4.572, 2.184, 7.808], [4.617, 7.018, 11.972], [8.938, 7.068, 8.465], [7.246, 3.088, 6.115], [4.482, 1.883, 6.219], [7.182, 4.684, 6.397], [10.439, 4.156, 11.475], [4.907, 0.193, 9.376], [0.291, 10.341, 7.878], [3.583, 8.041, 5.762], [9.866, 8.601, 6.172], [5.073, 6.066, 6.326], [10.054, 2.414, 5.816], [0.766, 5.489, 9.322], [3.025, 1.261, 12.395], [4.445, 1.73, 9.343], [5.538, 2.675, 12.707], [5.875, 2.416, 5.535], [7.478, 7.368, 6.364], [3.532, 6.531, 6.366], [8.811, 2.454, 8.446], [5.617, 8.057, 11.196], [6.568, 6.095, 6.901], [8.998, 3.8, 9.274], [9.692, 5.968, 16.235], [1.784, 2.648, 15.865], [2.935, 6.519, 7.887], [2.711, 9.749, 10.522], [10.207, 0.818, 5.478], [3.209, 9.513, 6.35], [3.501, 4.769, 12.846], [10.188, 9.61, 11.652], [0.669, 0.441, 11.517], [8.434, 9.883, 16.602], [8.985, 1.15, 9.378], [2.65, 5.409, 5.552], [6.499, 6.269, 8.522], [5.636, 2.535, 10.113], [4.184, 0.282, 5.974], [2.167, 3.931, 6.093], [3.214, 5.271, 10.171], [8.343, 9.506, 7.991], [10.048, 2.59, 7.426], [7.764, 6.654, 9.543], [7.269, 0.664, 13.809], [9.527, 10.202, 8.888], [8.776, 5.798, 10.545], [0.786, 3.398, 5.39], [4.115, 5.507, 11.553], [0.204, 7.428, 13.515], [9.802, 9.252, 10.126], [4.771, 8.261, 9.829], [2.284, 0.709, 11.128], [2.064, 4.099, 7.728], [3.84, 9.482, 9.394], [2.89, 1.758, 9.912], [1.741, 9.798, 5.754], [10.004, 4.812, 10.037], [8.673, 8.107, 7.196], [3.147, 9.31, 7.952], [0.493, 8.325, 12.195], [4.297, 8.386, 17.402], [7.274, 9.65, 13.213], [3.262, 2.797, 5.689], [2.335, 5.307, 8.798], [7.065, 7.528, 10.686], [6.071, 9.315, 12.133], [6.116, 3.394, 11.38], [8.773, 9.678, 12.488], [0.245, 10.005, 6.288], [3.56, 2.671, 23.592], [4.769, 4.381, 17.629], [5.355, 2.518, 15.3], [1.119, 2.671, 23.653], [8.538, 0.806, 19.603], [2.268, 4.42, 23.227], [8.768, 7.92, 21.638], [8.896, 4.166, 16.11], [10.18, 6.169, 22.128], [8.809, 9.675, 23.588], [2.293, 2.209, 17.337], [9.832, 4.261, 18.064], [4.604, 9.679, 20.048], [7.533, 9.617, 19.447], [4.529, 6.4, 15.362], [8.808, 2.674, 23.591], [6.367, 2.672, 23.646], [2.267, 0.92, 23.226], [6.048, 0.922, 21.827], [9.909, 6.128, 19.903], [7.514, 4.422, 23.22], [0.798, 2.847, 18.646], [1.119, 9.668, 23.651], [10.182, 2.672, 22.122], [8.771, 0.928, 21.635], [9.609, 0.729, 16.136], [0.59, 9.426, 18.329], [10.054, 9.696, 20.029], [7.644, 3.542, 11.938], [7.489, 2.449, 19.17], [2.267, 7.919, 23.228], [10.183, 8.388, 14.673], [0.456, 6.156, 17.93], [4.93, 6.172, 22.118], [6.044, 4.422, 21.829], [7.515, 7.921, 23.22], [4.29, 9.438, 15.024], [3.641, 4.348, 19.394], [3.52, 0.922, 21.641], [8.017, 2.172, 16.126], [6.368, 6.173, 23.644], [3.561, 9.674, 23.598], [8.4, 7.81, 19.62], [3.519, 7.926, 21.641], [3.619, 8.094, 19.259], [7.517, 0.922, 23.218], [0.796, 0.921, 21.837], [10.183, 9.67, 22.122], [9.898, 2.682, 20.092], [8.359, 4.432, 19.501], [2.419, 10.149, 18.709], [4.93, 2.672, 22.119], [0.17, 2.78, 16.097], [7.374, 4.488, 17.546], [0.865, 10.138, 16.47], [0.794, 4.423, 21.841], [1.121, 6.17, 23.659], [3.563, 6.172, 23.595], [1.78, 4.709, 18.664], [6.368, 9.673, 23.646], [4.265, 6.236, 19.825], [9.659, 7.899, 17.958], [8.765, 4.428, 21.636], [3.517, 4.426, 21.638], [8.809, 6.171, 23.6], [4.842, 2.735, 19.917], [0.796, 7.916, 21.839], [6.987, 2.57, 14.173], [4.929, 9.673, 22.123], [3.73, 0.995, 19.52], [4.662, 0.925, 17.746], [6.046, 7.923, 21.829], [3.13, 0.023, 16.446], [5.186, 8.144, 15.732], [9.055, 3.562, 14.083], [2.345, 1.454, 14.959], [9.546, 6.262, 13.247], [1.659, 7.703, 18.776], [7.009, 8.582, 14.453], [2.309, 2.511, 19.856], [2.409, 3.976, 15.181], [10.019, 1.025, 18.13], [2.691, 5.848, 14.983], [6.027, 2.491, 17.437], [6.652, 7.065, 16.718], [1.617, 6.668, 13.81], [1.912, 6.319, 16.464], [7.341, 6.167, 19.634], [9.101, 4.616, 12.597], [5.569, 4.875, 11.149], [8.58, 7.89, 15.873], [6.004, 5.397, 16.491], [3.664, 2.723, 13.673], [7.027, 4.682, 15.114]]}, "run_times": ["melt and quench of 2 cells with the learned potential PET-MAD, 64 runs (166 atoms): 2,174 to 5,168 s each on 4 vCPUs (AMD EPYC, Intel Xeon).", "r²SCAN relaxation, 128 runs (166 atoms): 127 to 1,199 s each on 16 vCPUs (AMD EPYC, Intel Xeon).", "HSE06 single point, 3 runs (166 atoms): 508 to 997 s each on 16 vCPUs (AMD EPYC, Intel Xeon)."]}